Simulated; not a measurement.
{"what": "The least recoil energy that knocks Mg off a surface, as in sputtering and in the ion step of plasma atomic layer etching", "surface": "bare MgO(100), then modified (O replaced by 2 F: 8 in the cell, or 5.7 per nm²)", "kick": "It's given to the Mg atom, along the outward normal.", "series": "Other records change the material, its ending, the modifier, its coverage, the kicked atoms or the angle.", "method": "Born–Oppenheimer molecular dynamics in plane-wave PAW DFT, with r²SCAN in VASP, a cutoff of 400 eV and no dipole correction. It has Γ alone, Gaussian smearing of 0.08 eV, whose free energy it follows, and the PAW files F, Mg and O.", "search": "The kicked atoms are given one common velocity, and the rest start still, at 0 K. Velocity Verlet moves them on VASP's forces, with no thermostat and a time step that keeps each move under about 0.1 Å. As bonds stretch, the electrons are solved again from spin-polarised starts, and a lower state is taken. A trial near the threshold then goes back to about where that state became the lower. The energy that it still gains is added to the outward motion of the kicked atoms and their ligands. A trial ends once the leading atom has turned back, or has come clear, with whatever it carries, by 2.5 Å more than the covalent radii's sum and at least 4 Å, or by 0.8 Å less once it's over the whole slab and pulled by under 0.2 eV/Å. One that does neither in 1.6 ps or 700 steps, or that nears the slab's next image, counts as not leaving. One that is clear counts as leaving if it has energy to spare. That is its kinetic energy along the normal, less the binding that remains and the numerical drift of the total energy, of which a hot molecule, or one with atoms that weren't kicked, is charged only its rise's share. The binding comes from the slab and the fragment calculated apart, each neutral and as it stands. Kicks are tried until one that takes it off and one that doesn't lie within 6%. That assumes that a stronger kick never does less, which can fail where the atom runs into others or can take them with it. Where that seemed likely, a weaker kick was tried too.", "limits": "This is one site and one direction, and counts only the first flight. What leaves is taken to be neutral, and the electrons stay in their lowest state that was found. Their total spin is free to change, which a real flight may be too quick for, and would then cost more. There are no vibrations, which would spread the threshold, and no spin–orbit coupling, which would lower it for a heavy open-shell atom. It isn't the ion energy at which sputtering begins, since an ion passes on only part of its energy, and that has to be turned outwards.", "check_against_measurements": "Three thresholds in r²SCAN were checked against electron-beam damage. A threshold's largest part is the energy to free an atom, which was checked by 24 elements' cohesive energies, without zero-point or spin–orbit terms. In r²SCAN those are a mean of 0.36 eV (6%) off, and the differences between elements 0.51 eV (25%), of which 94% have the right sign. The three thresholds meet the marks that were set beforehand, and those differences miss theirs, of 20%. Neither check has a surface of this sort, so it's unchecked.", "slab": "Mg₄₈F₁₆O₄₀, over 141 Å². The slab was cut from the bulk crystal, with 3 planes, of which the lowest is held. Its back is bare and relaxed. The modified layer is the lowest, in r²SCAN+rVV10 in our DFT code, of those that learned potentials proposed after 33,312 trial structures. A plasma leaves a layer that is less ordered, and often thicker. Its lattice is r²SCAN+rVV10's, from our DFT code. Its free atoms were relaxed in r²SCAN in VASP, to a largest force of 0.03 eV/Å.", "threshold_in_r²SCAN": {"eV": 13.6, "between_eV": [13.19, 13.92], "found": "as the middle of those two kicks, to within 2.7%", "the_Mg_leaves_just_above_it_as": "Mg", "ratio_to_the_frozen_removal_energy": 1.17}, "the_kicked_atoms": {"about": "In r²SCAN, before the kick. Bonds are judged by distance, up to 1.25 times the covalent radii's sum, but none is counted between a compound's cations, and only one for an H on a non-metal. Bader's charges scatter by about 0.1 e between like atoms.", "kicked_mass_Da": 24.3, "depth_of_the_Mg_under_the_highest_atom_Å": 2.27, "bonds_to_the_rest_Å": {"Mg–O": [2.02, 2.04, 2.04], "Mg–F": [1.96, 1.96]}, "Bader_charges_e": {"the_kicked_Mg": 1.68, "mean_of_the_atoms_that_hold_it": {"F": -0.88, "O": -1.65}}, "the_slab's_gap_on_these_k_points_eV": 4.0}, "frozen_removal_energy": {"about": "The energy to take the kicked atoms far away with every atom frozen, theirs and the slab's, as single points on the r²SCAN structure. The slab and the free atoms are each neutral, and each the lowest that a few starting spins led to. The other methods start from r²SCAN's electronic states, and only rVV10 has long-range dispersion. Nothing relaxes, so it's more than a desorption energy.", "eV": {"r²SCAN": 11.61, "r²SCAN+rVV10": 11.75, "PBEsol": 10.99, "RPBE": 9.89, "HSE06": 11.76}, "the_methods": "agree that it costs energy", "spread_eV": 1.86, "spread_%_of_r²SCAN's": 16.0, "moments_in_r²SCAN_μB": {"free Mg": 0, "the slab that is left": 1.98}}, "trials_in_r²SCAN": [{"kick_eV": 13.19, "outcome": "the Mg turned back", "after_fs": 194, "steps_calculated": 90, "highest_rise_Å": 5.21, "gained_by_changes_of_spin_state_eV": 0.02, "drift_of_the_total_energy_%_of_the_kick": -0.7}, {"kick_eV": 13.92, "outcome": "Mg leaves", "after_fs": 124, "steps_calculated": 70, "highest_rise_Å": 5.71, "kinetic_energy_along_the_normal_eV": 0.82, "binding_that_remains_eV": 0.36, "spare_eV": 0.52, "gained_by_changes_of_spin_state_eV": 0.03, "drift_of_the_total_energy_%_of_the_kick": -0.5}, {"kick_eV": 16.56, "outcome": "Mg leaves", "after_fs": 71, "steps_calculated": 61, "highest_rise_Å": 5.26, "kinetic_energy_along_the_normal_eV": 3.79, "binding_that_remains_eV": 0.3, "spare_eV": 3.56, "gained_by_changes_of_spin_state_eV": 0.01, "drift_of_the_total_energy_%_of_the_kick": -0.4}], "the_slowest_flight_that_left": {"about": "In r²SCAN, after the kick of 13.92 eV. The rise, the kinetic energy and the pull are along the normal, for the centre of mass of the kicked atoms with any ligands that hung on them, less any that have broken away. Their moment is that within the PAW spheres, which hold only part of it.", "columns": ["fs", "rise_Å", "kinetic_energy_eV", "the_cell's_potential_energy_eV", "pull_back_eV_per_Å", "moment_μB"], "rows": [[5.19, 0.54, 13.01, 0.91, 2.9, 0.0], [10.67, 1.08, 10.95, 2.83, 4.72, 0.0], [15.71, 1.52, 8.66, 4.81, 5.39, 0.0], [22.75, 2.05, 5.92, 7.11, 4.55, 0.0], [31.33, 2.58, 3.96, 9.04, 2.81, 0.16], [39.81, 3.02, 2.96, 10.18, 1.91, 0.21], [51.69, 3.55, 2.05, 10.84, 1.53, 0.22], [65.86, 4.07, 1.39, 11.1, 0.92, 0.17], [82.29, 4.58, 1.09, 11.25, 0.36, 0.11], [100.0, 5.08, 0.95, 11.86, 0.22, 0.08], [118.0, 5.56, 0.85, 11.62, 0.21, 0.08]], "hardest_pull_eV_per_Å": 5.44, "at_a_rise_of_Å": 1.61, "as_Mg_comes_clear": {"angle_from_the_normal_deg": 24, "kinetic_energy_of_its_sideways_motion_eV": 0.16, "kinetic_energy_of_the_slab_eV": 1.15, "largest_move_of_an_atom_of_the_slab_Å": 0.66}}, "least_energy_of_a_particle_that_could_give_the_kick": {"about": "By the kinematics of one elastic head-on collision, from the r²SCAN threshold. They hold only for one direct hit from behind the atom, as by an electron that has crossed a thin foil, and aren't thresholds for a plasma's ions.", "an_ion_eV": {"He": 27.9, "Ne": 13.7, "Ar": 14.4, "Kr": 19.4, "Xe": 25.7}, "an_electron_keV": 133.0}, "tests_of_the_method": {"The frozen removal energy in r²SCAN on a shifted 2×2 mesh": {"eV": 11.64, "difference_eV": 0.02, "difference_%": 0.2}, "The frozen removal energy in r²SCAN with harder or semicore PAW files at 600 eV": {"eV": 11.48, "difference_eV": -0.13, "difference_%": -1.1}}, "structure": {"about": "In Å, with atoms counted from 0.", "cell": [[11.866, 0.0, 0.0], [0.0, 11.866, 0.0], [0.0, 0.0, 20.4]], "symbols": ["Mg", "Mg", "Mg", "Mg", "Mg", "Mg", "Mg", "Mg", "Mg", "Mg", "Mg", "Mg", "Mg", "Mg", "Mg", "Mg", "O", "O", "O", "O", "O", "O", "O", "O", "O", "O", "O", "O", "O", "O", "O", "O", "Mg", "Mg", "Mg", "Mg", "O", "O", "O", "O", "Mg", "Mg", "Mg", "Mg", "O", "O", "F", "F", "F", "F", "Mg", "Mg", "Mg", "Mg", "O", "O", "O", "O", "Mg", "Mg", "Mg", "Mg", "O", "O", "F", "F", "F", "F", "Mg", "Mg", "Mg", "Mg", "O", "O", "O", "O", "Mg", "Mg", "Mg", "Mg", "O", "O", "F", "F", "F", "F", "Mg", "Mg", "Mg", "Mg", "O", "O", "O", "O", "Mg", "Mg", "Mg", "Mg", "O", "O", "F", "F", "F", "F"], "positions": [[11.847, 11.859, 2.04], [11.847, 2.96, 2.04], [11.847, 5.926, 2.04], [11.847, 8.892, 2.04], [2.948, 11.859, 2.04], [2.948, 2.96, 2.04], [2.948, 5.926, 2.04], [2.948, 8.892, 2.04], [5.915, 11.859, 2.04], [5.915, 2.96, 2.04], [5.915, 5.926, 2.04], [5.915, 8.892, 2.04], [8.881, 11.859, 2.04], [8.881, 2.96, 2.04], [8.881, 5.926, 2.04], [8.881, 8.892, 2.04], [1.464, 1.476, 2.0], [1.464, 4.442, 2.0], [1.464, 7.408, 2.0], [1.464, 10.375, 2.0], [4.431, 1.476, 2.0], [4.431, 4.442, 2.0], [4.431, 7.408, 2.0], [4.431, 10.375, 2.0], [7.397, 1.476, 2.0], [7.397, 4.442, 2.0], [7.397, 7.408, 2.0], [7.397, 10.375, 2.0], [10.364, 1.476, 2.0], [10.364, 4.442, 2.0], [10.364, 7.408, 2.0], [10.364, 10.375, 2.0], [1.474, 1.476, 4.107], [4.52, 1.476, 4.139], [7.312, 1.476, 4.145], [10.351, 1.476, 4.087], [11.858, 11.859, 4.135], [2.936, 11.858, 4.168], [5.914, 11.858, 4.063], [8.878, 11.858, 4.133], [11.765, 11.858, 6.215], [2.948, 11.859, 6.212], [1.448, 10.375, 8.271], [8.972, 11.858, 6.156], [10.375, 1.475, 6.201], [13.301, 10.376, 6.302], [7.697, 10.375, 6.227], [2.716, 8.892, 8.331], [4.185, 13.342, 6.17], [0.21, 11.859, 8.423], [1.474, 4.443, 4.107], [4.52, 4.442, 4.139], [7.312, 4.442, 4.145], [10.351, 4.442, 4.087], [11.858, 14.825, 4.134], [2.936, 14.825, 4.168], [5.914, 14.824, 4.063], [8.878, 14.825, 4.133], [11.765, 14.824, 6.215], [2.948, 14.825, 6.212], [1.448, 13.342, 8.271], [8.972, 14.824, 6.156], [10.375, 4.442, 6.201], [13.301, 13.342, 6.302], [7.697, 13.341, 6.227], [2.716, 11.859, 8.331], [4.185, 16.308, 6.17], [0.211, 14.825, 8.426], [1.474, 7.409, 4.107], [4.52, 7.408, 4.139], [7.312, 7.408, 4.145], [10.352, 7.409, 4.087], [11.858, 17.791, 4.135], [2.936, 17.791, 4.168], [5.914, 17.791, 4.063], [8.878, 17.791, 4.133], [11.765, 17.79, 6.215], [2.948, 17.791, 6.212], [1.448, 16.308, 8.271], [8.972, 17.79, 6.156], [10.375, 7.408, 6.202], [13.301, 16.308, 6.302], [7.697, 16.307, 6.227], [2.716, 14.825, 8.33], [4.185, 19.274, 6.17], [0.21, 17.791, 8.423], [1.474, 10.375, 4.107], [4.52, 10.375, 4.139], [7.312, 10.375, 4.145], [10.352, 10.375, 4.087], [11.858, 20.758, 4.135], [2.936, 20.758, 4.168], [5.914, 20.757, 4.063], [8.878, 20.758, 4.133], [11.765, 20.757, 6.215], [2.948, 20.758, 6.212], [1.447, 19.274, 8.271], [8.972, 20.757, 6.156], [10.375, 10.375, 6.201], [13.301, 19.275, 6.302], [7.697, 19.274, 6.227], [2.716, 17.791, 8.331], [4.185, 22.241, 6.17], [0.21, 20.758, 8.423]], "held_atoms": [0, 1, 2, 3, 4, 5, 6, 7, 8, 9, 10, 11, 12, 13, 14, 15, 16, 17, 18, 19, 20, 21, 22, 23, 24, 25, 26, 27, 28, 29, 30, 31], "kicked_atoms": [43], "direction_of_the_kick": [0, 0, 1], "moves_of_over_0.2_Å_by_the_end_of_the_trial_at_13.92_eV": {"Mg 34": [-0.15, 0.04, 0.35], "Mg 40": [-0.34, 0.0, 0.05], "Mg 43": [0.92, -0.01, 5.71], "F 46": [-0.22, -0.53, 0.31], "F 49": [0.03, 0.0, 0.38], "F 64": [-0.22, 0.52, 0.31], "F 67": [0.07, 0.04, 0.34], "Mg 88": [-0.15, -0.05, 0.35], "F 103": [0.07, -0.05, 0.34]}}, "run_times": ["r²SCAN relaxation in VASP (104 atoms): 355 s on 32 vCPUs (AMD EPYC).", "single point in VASP (r²SCAN), 8 runs (103 to 104 atoms): 76 to 1,180 s each on 32 vCPUs (AMD EPYC, Intel Xeon).", "single points of a free atom or molecule in VASP, in several spin states (r²SCAN), 2 runs (1 atoms): 22 to 30 s each on 16 vCPUs (AMD EPYC).", "a leg of a r²SCAN trajectory in VASP, 9 runs (104 atoms): 1,833 to 4,968 s each on 32 vCPUs (AMD EPYC, Intel Xeon).", "single points in VASP (r²SCAN, r²SCAN+rVV10, PBEsol, RPBE), 2 runs (103 to 104 atoms): 115 to 663 s each on 32 vCPUs (Intel Xeon).", "single points of a free atom or molecule in VASP, in several spin states (r²SCAN, r²SCAN+rVV10, PBEsol, RPBE) (1 atoms): 121 s on 16 vCPUs (Intel Xeon).", "r²SCAN single point in VASP, with Bader's charges by critic2 (104 atoms): 78 s on 32 vCPUs (AMD EPYC).", "single points in VASP (r²SCAN, HSE06), 2 runs (103 to 104 atoms): 319 to 767 s each on 32 vCPUs (AMD EPYC, Intel Xeon).", "single points of a free atom or molecule in VASP, in several spin states (r²SCAN, HSE06) (1 atoms): 31 s on 16 vCPUs (AMD EPYC)."]}